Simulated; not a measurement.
{"title": "On α-AlF₃(11-20), one Al atom takes 1 Cl in exchange for the surface's halide", "sort": "ligand exchange", "process": "A model of a step in thermal atomic layer etching. Materials and reagents are varied systematically, so this pair needn't be a known or workable etch.", "surface": "α-AlF₃(11-20). The reacting atom is one of the top Al atoms, chosen for its low coordination. It starts with 5 F as neighbours, of which 1 F is terminal.", "notation": "Each energy is that of its equation's right side less the left, so it's negative where energy is released. What isn't in square brackets is a gas.", "series": [{"series": "On fluorides and fluorinated surfaces, a metal atom takes 1 Cl in exchange for the surface's halide", "what_changes": "the surface", "here": "α-AlF₃(11-20)"}, {"series": "On surfaces of AlF₃, a metal atom takes 1 Cl in exchange for the surface's halide", "what_changes": "the face or the site", "here": "α-AlF₃(11-20)"}, {"series": "On α-AlF₃(11-20), one Al atom takes 1 of an anionic ligand in exchange for the surface's halide", "what_changes": "the ligand", "here": "Cl"}, {"series": "On α-AlF₃(11-20), one Al atom takes one Cl after another", "what_changes": "their number", "here": 1}], "method": {"slab": "The slab was cut from the crystal, at r²SCAN+rVV10's lattice, as a stoichiometric and nonpolar one whose ending the learned potential PET-MAD chose. Both its sides were relaxed in r²SCAN+rVV10 before its lowest atoms were held. For this record DFT relaxed all but the 20 held atoms of the slab's 128 (Al₃₂F₉₆), in a periodic cell of 11.85 by 12.49 Å at 69° (1.39 nm²) that is 30 Å high.", "dft": "Plane-wave PAW DFT in our DFT code, with a cutoff of 570 eV (around which the plane waves fade out), the Γ point alone, Gaussian smearing of 0.02 eV and a dipole correction. Each gas is one molecule in a box, at the same cutoff. Structures were converged on r²SCAN+rVV10's own forces, to 0.03 eV/Å unless a doubt says otherwise, by our optimiser, in which a learned potential only chooses the next point. Each energy is then a single point with a search for lower electronic states, magnetic ones included. The values in HSE06-D3(BJ), rev-vdW-DF2, RPBE and ωB97M-V are such single points on r²SCAN+rVV10's structures, and not those methods' own minima or saddles. RPBE has no dispersion term, so can put a state that dispersion binds, as it does a large adsorbed molecule, far too high. VASP 6.6.1 repeated r²SCAN+rVV10's single points, with its own PAW datasets and a cutoff of 600 eV.", "search": "Each changed surface was searched with the potential PET-MAD-S 1.6, learned from r²SCAN without spin, with D3(BJ) added, in 144 to 480 relaxations from random starts, short hot dynamics, ligands placed anew and hops of anions. Only forms in which every ligand is whole and bonded to the reacting atom, and no other metal atom has moved by over 1.6 Å, were counted. Those counts include a deeper search, from new starts and with more moves of anions, for the surface without its Al atom and 3 F. The vacancy was also searched without the limit on moves. Molecules' shapes and spins were searched with the learned potential OrbMol-v2. DFT relaxed the lowest one or few of each, and its own lowest is given. A lower form may exist.", "crystal": "The bulk crystal is AlF₃ in the space group R-3c, relaxed in r²SCAN+rVV10, with a 5×5×5 mesh of k-points."}, "known_errors": ["This sort missed our check against the temperatures at which chlorosilanes and TiCl₄ begin to etch fluoride powders, which tests only an order. Over 17 cases, the energy of an atom's whole removal from one flat face in r²SCAN+rVV10 put 28 of 38 like pairs (74%) in the measured order, where the mark was 75% and chance gives 50%. Those cases rest on seven slabs, and no other ligand or sort of surface was tested.", "A search with twice the effort and another seed led DFT to a form of one of the changed surfaces over 0.1 eV lower in 11 of 46 repeated cases (by up to 1.33 eV). Those repeats were made without any deeper search. On halides, slabs with 1.5 to 2.1 times the atoms changed 12 cases' energies by 0.076 eV on average (2.1% of their mean size), and by at most 0.22. VASP, on the same structures and where it found the same total moments, changed 26 cases' energies by 0.035 eV on average (1.3% of their mean size), and by at most 0.18. A finer k-mesh changed 24 cases' energies by 0.007 eV on average (0.2% of their mean size), and by at most 0.08.", "With two or more ligands on the atom, one search alone can miss a far lower form. ", "Molecules and crystals passed our check of the changes between like cases, against measured or tabulated enthalpies, which include the vibrations that these energies lack. r²SCAN+rVV10's mean errors, with their shares of the enthalpies' mean size, were 0.17 eV (5%) for 19 sublimations of halides, 0.10 eV (9%) for 13 gaseous dimers and adducts, 0.31 eV (33%) for 9 gas reactions that each exchange two to four F for Cl (half of it from InF₃ alone) and 0.33 eV (35%) for 4 reactions that form gaseous acetylacetonates. In the first two groups its values mostly lie above the enthalpies. On r²SCAN+rVV10's structures the four shares were 4, 8, 50 and 52% in HSE06-D3(BJ); 11, 10, 39 and 46% in rev-vdW-DF2; 43, 42, 41 and 53% in RPBE; 4, 5, 35 and 24% in ωB97M-V.", "Energies are electronic ones, extrapolated to no smearing, with no zero-point, thermal or entropy terms and no spin–orbit coupling. They hold for this slab and coverage, and the slab's size wasn't varied for this case.", "These are differences between minima. No barrier was calculated, nor any decomposition of the ligands, and each gas is the one written molecule, though some would condense or form larger ones."], "values": [{"quantity": "energy to take up the last ligand from its acid", "definition": "[the starting surface] + HCl → [the surface with 1 Cl on its Al atom and 1 F fewer] + HF", "eV": {"r²SCAN+rVV10": 0.27, "HSE06-D3(BJ)": 0.18, "rev-vdW-DF2": 0.28, "RPBE": 0.37, "ωB97M-V": 0.24, "r²SCAN+rVV10 in VASP": 0.27}, "agreement": "The 4 methods with dispersion agree on the sign, and span 0.10 eV, or 37% of r²SCAN+rVV10's value. RPBE, without dispersion, has the same sign as r²SCAN+rVV10."}, {"quantity": "energy for the atom to leave with its ligands", "definition": "[the surface with 1 Cl on its Al atom and 1 F fewer] → [the surface without its Al atom and 3 F] + AlF₂Cl", "eV": {"r²SCAN+rVV10": 4.22, "HSE06-D3(BJ)": 3.88, "rev-vdW-DF2": 3.48, "RPBE": 2.06, "ωB97M-V": 4.03, "r²SCAN+rVV10 in VASP": 4.26}, "agreement": "The 4 methods with dispersion agree on the sign, and span 0.74 eV, or 18% of r²SCAN+rVV10's value. RPBE, without dispersion, has the same sign as r²SCAN+rVV10."}, {"quantity": "energy for the atom to leave as its plain halide", "definition": "[the starting surface] → [the surface without its Al atom and 3 F] + AlF₃", "eV": {"r²SCAN+rVV10": 4.28, "HSE06-D3(BJ)": 3.91, "rev-vdW-DF2": 3.52, "RPBE": 2.24, "ωB97M-V": 4.06, "r²SCAN+rVV10 in VASP": 4.32}, "agreement": "The 4 methods with dispersion agree on the sign, and span 0.76 eV, or 18% of r²SCAN+rVV10's value. RPBE, without dispersion, has the same sign as r²SCAN+rVV10."}, {"quantity": "energy of the whole removal from this site", "definition": "[the starting surface] + HCl → [the surface without its Al atom and 3 F] + AlF₂Cl + HF", "eV": {"r²SCAN+rVV10": 4.49, "HSE06-D3(BJ)": 4.06, "rev-vdW-DF2": 3.76, "RPBE": 2.43, "ωB97M-V": 4.27, "r²SCAN+rVV10 in VASP": 4.53}, "agreement": "The 4 methods with dispersion agree on the sign, and span 0.73 eV, or 16% of r²SCAN+rVV10's value. RPBE, without dispersion, has the same sign as r²SCAN+rVV10."}, {"quantity": "energy of the vacancy's healing", "definition": "[the surface without its Al atom and 3 F] → [the surface without its Al atom and 3 F, with its other metal atoms free to change sites]", "eV": {"HSE06-D3(BJ)": -0.85, "rev-vdW-DF2": -0.84, "RPBE": -0.67, "ωB97M-V": -0.92, "r²SCAN+rVV10 in VASP": -0.95}}, {"quantity": "energy of the whole removal from the bulk crystal", "definition": "[one Al atom's share of the bulk crystal] + HCl → AlF₂Cl + HF", "eV": {"r²SCAN+rVV10": 3.64, "HSE06-D3(BJ)": 3.29, "rev-vdW-DF2": 3.07, "RPBE": 2.01, "ωB97M-V": 3.46}, "agreement": "The 4 methods with dispersion agree on the sign, and span 0.57 eV, or 16% of r²SCAN+rVV10's value. RPBE, without dispersion, has the same sign as r²SCAN+rVV10."}, {"quantity": "dimerisation energy of the product", "definition": "2 AlF₂Cl → (AlF₂Cl)₂", "eV": {"r²SCAN+rVV10": -2.2, "HSE06-D3(BJ)": -2.05, "rev-vdW-DF2": -1.88, "RPBE": -1.54, "ωB97M-V": -2.08, "r²SCAN+rVV10 in VASP": -2.23}, "agreement": "The 4 methods with dispersion agree on the sign, and span 0.32 eV, or 15% of r²SCAN+rVV10's value. RPBE, without dispersion, has the same sign as r²SCAN+rVV10."}, {"quantity": "energy to take up the last ligand from another reagent", "definition": "[the starting surface] + SiCl₄ → [the surface with 1 Cl on its Al atom and 1 F fewer] + SiFCl₃", "eV": {"r²SCAN+rVV10": -0.27, "HSE06-D3(BJ)": -0.25, "rev-vdW-DF2": -0.2, "RPBE": -0.09, "ωB97M-V": -0.28, "r²SCAN+rVV10 in VASP": -0.26}, "agreement": "The 4 methods with dispersion agree on the sign, and span 0.08 eV, or 30% of r²SCAN+rVV10's value. RPBE, without dispersion, has the same sign as r²SCAN+rVV10."}, {"quantity": "energy of the whole removal from this site by that reagent", "definition": "[the starting surface] + SiCl₄ → [the surface without its Al atom and 3 F] + AlF₂Cl + SiFCl₃", "eV": {"r²SCAN+rVV10": 3.95, "HSE06-D3(BJ)": 3.63, "rev-vdW-DF2": 3.28, "RPBE": 1.97, "ωB97M-V": 3.74, "r²SCAN+rVV10 in VASP": 4.0}, "agreement": "The 4 methods with dispersion agree on the sign, and span 0.67 eV, or 17% of r²SCAN+rVV10's value. RPBE, without dispersion, has the same sign as r²SCAN+rVV10."}], "notes": ["The energies of leaving and removal are to the vacancy at the atom's own site. Adding the energy of healing gives them once its neighbours have moved."], "states": {"about": "All of these are r²SCAN+rVV10's, unless a key names another method. An atom's number is its place in the cell, and a bonded neighbour is any atom within about 1.3 times the sum of the covalent radii. A slab's gap and edges are those of the whole thin slab at its k-points, surface states and underside included, so they aren't the material's own. Where a molecule has no bound empty level, its LUMO is a state of its box. The dipole is the whole cell's, and is positive where its positive end is on top. Numbers differ from state to state. Positions are those of the reacting atom, its ligands and their bonded neighbours, or of the atoms around a vacancy, with the vacuum along +z.", "each": [{"state": "the starting surface", "formula": "Al₃₂F₉₆", "bonded_neighbours_Å": {"Al32": "F117 1.64, F90 1.76, F87 1.79, F86 1.81, F102 1.83"}, "bonds_that_tie_it_to_the_surface_Å": {"Al32": [1.76, 1.79, 1.81, 1.83]}, "bader_charges_e": {"Al32": 2.65}, "gap_eV": {"r²SCAN+rVV10": 7.12, "HSE06-D3(BJ)": 8.54}, "band_edges_from_the_vacuum_eV": {"r²SCAN+rVV10": {"highest_filled": -10.54, "lowest_empty": -3.43}, "HSE06-D3(BJ)": {"highest_filled": -11.74, "lowest_empty": -3.2}}, "dipole_e_Å": 0.0, "positions_Å": "Al32 2.21 5.83 14.37; F86 1.20 7.26 14.83; F87 0.74 5.15 13.60; F90 2.78 6.72 12.96; F102 3.07 4.34 13.75; F117 3.17 5.92 15.69"}, {"state": "the surface with 1 Cl on its Al atom and 1 F fewer", "formula": "Al₃₂ClF₉₅", "other_starts_relaxed_by_dft_lie_higher_by_eV": [0.0], "bonded_neighbours_Å": {"Al32": "F90 1.76, F87 1.80, F86 1.81, F116 1.83, Cl128 2.10"}, "bonds_that_tie_it_to_the_surface_Å": {"Al32": [1.76, 1.8, 1.81, 1.83]}, "ligands'_bonds_to_metal_atoms_Å": ["Cl: Cl128–Al32 2.10"], "rise_from_its_starting_place_Å": 0.0, "bader_charges_e": {"Al32": 2.61, "Cl128": -0.8}, "gap_eV": {"r²SCAN+rVV10": 5.79, "HSE06-D3(BJ)": 6.71}, "band_edges_from_the_vacuum_eV": {"r²SCAN+rVV10": {"highest_filled": -9.15, "lowest_empty": -3.36}, "HSE06-D3(BJ)": {"highest_filled": -9.84, "lowest_empty": -3.13}}, "dipole_e_Å": 0.05, "positions_Å": "Al32 2.22 5.83 14.37; F86 1.21 7.26 14.82; F87 0.74 5.15 13.60; F90 2.78 6.72 12.96; F116 3.05 4.33 13.73; Cl128 3.48 5.94 16.05"}, {"state": "HCl", "formula": "HCl", "bonded_neighbours_Å": {"H1": "Cl2 1.28"}, "bader_charges_e": {"H1": 0.29, "Cl2": -0.29}}, {"state": "HF", "formula": "HF", "bonded_neighbours_Å": {"H1": "F2 0.92"}, "bader_charges_e": {"H1": 0.72, "F2": -0.72}}, {"state": "the surface without its Al atom and 3 F", "formula": "Al₃₁F₉₃", "other_starts_relaxed_by_dft_lie_higher_by_eV": [0.06, 0.1, 0.26, 0.53], "bonded_neighbours_Å": {"F113": "Al21 1.68", "F85": "Al16 1.67", "Al21": "F113 1.68, F88 1.82, F90 1.83, F87 1.83, F101 1.85, F89 1.87", "Al30": "F112 1.61, F73 1.71, F83 1.71, F108 1.75", "Al24": "F116 1.61, F106 1.71, F98 1.71, F104 1.71"}, "gap_eV": {"r²SCAN+rVV10": 6.67, "HSE06-D3(BJ)": 8.06}, "dipole_e_Å": 0.44, "positions_Å": "Al21 15.94 7.26 12.10; Al24 15.96 2.72 14.42; Al30 12.26 8.63 14.19; F85 12.39 5.20 13.55; F113 14.55 6.82 12.94"}, {"state": "AlF₂Cl", "formula": "AlClF₂", "bonded_neighbours_Å": {"Al1": "F2 1.63, F3 1.63, Cl4 2.06"}, "bader_charges_e": {"Al1": 2.55, "F2": -0.87, "F3": -0.87, "Cl4": -0.81}, "homo_lumo_gap_eV": {"r²SCAN+rVV10": 6.95, "HSE06-D3(BJ)": 7.63}, "positions_Å": "Al1 8.05 7.89 8.24; F2 7.26 8.00 6.82; F3 8.28 6.42 8.90; Cl4 8.73 9.58 9.19"}, {"state": "AlF₃", "formula": "AlF₃", "bonded_neighbours_Å": {"Al1": "F4 1.63, F3 1.63, F2 1.63"}, "bader_charges_e": {"Al1": 2.6, "F4": -0.87}}, {"state": "the surface without its Al atom and 3 F, with its other metal atoms free to change sites", "formula": "Al₃₁F₉₃", "other_starts_relaxed_by_dft_lie_higher_by_eV": [0.0, 0.1], "bonded_neighbours_Å": {"F88": "Al30 1.76, Al21 1.79", "F85": "Al16 1.80, Al30 1.84", "Al30": "F113 1.63, F88 1.76, F73 1.78, F85 1.84, F83 1.87", "F100": "Al24 1.64", "Al27": "F111 1.62, F108 1.68, F109 1.72, F107 1.72"}, "gap_eV": {"r²SCAN+rVV10": 6.77, "HSE06-D3(BJ)": 8.18}, "dipole_e_Å": 0.13}, {"state": "(AlF₂Cl)₂", "formula": "Al₂Cl₂F₄", "bonded_neighbours_Å": {"Al1": "F2 1.63, F3 1.80, F7 1.80, Cl4 2.06", "Al5": "F6 1.63, F7 1.80, F3 1.80, Cl8 2.06"}, "bader_charges_e": {"Al1": 2.58, "Al5": 2.58, "F7": -0.9, "Cl8": -0.81}}, {"state": "SiCl₄", "formula": "SiCl₄", "bonded_neighbours_Å": {"Si1": "Cl3 2.02, Cl2 2.02, Cl5 2.02, Cl4 2.02"}, "bader_charges_e": {"Si1": 3.03, "Cl5": -0.76}}, {"state": "SiFCl₃", "formula": "SiCl₃F", "bonded_neighbours_Å": {"Si1": "F2 1.57, Cl3 2.01, Cl4 2.01, Cl5 2.01"}, "bader_charges_e": {"Si1": 3.14, "F2": -0.86, "Cl5": -0.76}}]}, "run_times": ["r²SCAN+rVV10 relaxation in our DFT code, with the learned potential PET-MAD choosing the steps, 11 runs (124 to 128 atoms): 43 to 155 s each on 16 vCPUs (AMD EPYC, Intel Xeon).", "r²SCAN+rVV10 single point in our DFT code, with a search for lower electronic states, 11 runs (124 to 128 atoms): 50 to 117 s each on 16 vCPUs (AMD EPYC, Intel Xeon).", "search for low forms with the learned potential PET-MAD and D3(BJ), 5 runs (124 to 128 atoms): 925 to 3,736 s each on 16 vCPUs (AMD EPYC, Intel Xeon).", "search for low forms with the learned potential PET-MAD and D3(BJ) (128 atoms): 2,065 s on 32 vCPUs (Intel Xeon).", "rev-vdW-DF2 single point in our DFT code, with a search for lower electronic states, 4 runs (124 to 128 atoms): 34 to 190 s each on 16 vCPUs (AMD EPYC, Intel Xeon).", "RPBE single point in our DFT code, with a search for lower electronic states, 4 runs (124 to 128 atoms): 24 to 78 s each on 16 vCPUs (AMD EPYC, Intel Xeon).", "HSE06-D3(BJ) single point in our DFT code, with a search for lower electronic states, 4 runs (124 to 128 atoms): 11 to 12 s each on one H200.", "ωB97M-V single point in our DFT code, with a search for lower electronic states, 4 runs (124 to 128 atoms): 23 to 42 s each on one H200.", "search for a molecule's low forms with the learned potential OrbMol-v2, 7 runs (2 to 7 atoms): 9 to 26 s each on 8 vCPUs (AMD EPYC).", "r²SCAN+rVV10 relaxation of a molecule in our DFT code, with the learned potential OrbMol-v2 choosing the steps, 7 runs (2 to 8 atoms): 12 to 20 s each on 16 vCPUs (AMD EPYC).", "r²SCAN+rVV10 single point of a molecule in our DFT code, with a search for lower electronic states, 7 runs (2 to 8 atoms): 29 to 42 s each on 8 vCPUs (AMD EPYC).", "rev-vdW-DF2 single point of a molecule in our DFT code, with a search for lower electronic states, 7 runs (2 to 8 atoms): 18 to 26 s each on 8 vCPUs (AMD EPYC).", "RPBE single point of a molecule in our DFT code, with a search for lower electronic states, 7 runs (2 to 8 atoms): 9 to 14 s each on 8 vCPUs (AMD EPYC).", "HSE06-D3(BJ) single point of a molecule in our DFT code, with a search for lower electronic states, 6 runs (2 to 5 atoms): 17 to 28 s each on 8 vCPUs (AMD EPYC).", "ωB97M-V single point of a molecule in our DFT code, with a search for lower electronic states, 6 runs (2 to 5 atoms): 59 to 99 s each on 8 vCPUs (AMD EPYC).", "HSE06-D3(BJ) single point of a molecule in our DFT code, with a search for lower electronic states (8 atoms): 12 s on one H200.", "ωB97M-V single point of a molecule in our DFT code, with a search for lower electronic states (8 atoms): 16 s on one H200.", "r²SCAN+rVV10 single point of the bulk crystal in our DFT code, with a search for lower electronic states (8 atoms): 4 s on 16 vCPUs (AMD EPYC).", "rev-vdW-DF2 single point of the bulk crystal in our DFT code, with a search for lower electronic states (8 atoms): 4 s on 16 vCPUs (AMD EPYC).", "RPBE single point of the bulk crystal in our DFT code, with a search for lower electronic states (8 atoms): 3 s on 16 vCPUs (AMD EPYC).", "HSE06-D3(BJ) single point of the bulk crystal in our DFT code, with a search for lower electronic states (8 atoms): 42 s on 16 vCPUs (AMD EPYC).", "ωB97M-V single point of the bulk crystal in our DFT code, with a search for lower electronic states (8 atoms): 23 s on one H200."]}